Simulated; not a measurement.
{"formula": "LiTbSe2", "space_group": "R-3m", "property": "phonon spectrum", "method": {"name": "harmonic phonons by finite displacements in r²SCAN", "program": "Our DFT code for the forces and phonopy 4.13 for the interpolation, with our own scripts for the force constants and sums", "known_error": "In our tests of r²SCAN on insulators without moments, the highest optical frequency at Γ, without any longitudinal shift, was typically 1.3% from the measured one (91 crystals) and the entropy at 298 K 1.2% (62), with nine in ten within about 6 and 4%, but one soft polar mode was 30% too low."}, "notes": ["The force constants are from frozen waves at 8 distinct wavevectors, on a superlattice that is at least 16 Å across.", "The LO–TO splitting is from Born charges and ε∞ found by perturbation theory in our DFT code with r²SCAN.", "The optical frequencies at Γ are without the shift of the longitudinal modes.", "The sums over the modes are given whether or not the crystal survives to each temperature, and leave out anharmonicity and thermal expansion.", "The sums also lack the part of the 4f electrons that are held in the core.", "An instability between the calculated wavevectors could be missed, as could a weak one to a uniform strain.", "The Debye temperature is that of a Debye spectrum with the same mean frequency, and can lie far from the usual one, which rests on the sound waves.", "The dispersion's lines are in the reciprocal axes of the conventional cell, and run from Γ up to the wave that doubles the primitive cell. A point with * is interpolated, which is least sure for the lowest branches, and can make a real mode imaginary. At ζ = 0 the longitudinal modes have their shift for that direction.", "Wavevectors q are in the reciprocal axes of the conventional cell.", "Our tests of these vibrations against measurement had no crystal with a partly filled 4f shell in the core.", "The remaining notes are on the crystal's structure and ground state.", "Tb is calculated as trivalent, with its 4f electrons held in the core, so their moment and levels are left out. Its PAW file is pslibrary's, regenerated with an added f projector that was set by agreement with VASP.", "The gap in r²SCAN is typically 20 to 30% too narrow, by our tests."], "caution": "The crystal's structure or ground state is in some doubt; see the notes after the results.", "values": {"has_imaginary_modes": false, "highest_frequency_cm-1": 312, "optical_frequencies_at_gamma_cm-1": [117, 117, 131, 131, 144, 148, 148, 170, 248], "highest_longitudinal_frequency_at_gamma_cm-1": 311, "frequencies_at_zone_boundary_cm-1": {"q = (0, 0, 3/2)": [30, 30, 61, 112, 112, 126, 126, 154, 155, 155, 208, 312], "q = (0, 1/2, 1)": [56, 72, 102, 129, 130, 130, 144, 150, 158, 171, 173, 243], "q = (1/2, 0, 1/2)": [66, 71, 110, 128, 131, 142, 150, 154, 167, 171, 171, 214]}, "dispersion_cm-1": {"(ζ, 0, 0)": {"ζ = 0": [0, 0, 0, 117, 122, 131, 131, 144, 148, 170, 248, 254], "ζ = 3/8*": [61, 66, 104, 125, 131, 136, 153, 153, 156, 160, 187, 234], "ζ = 3/4": [49, 55, 83, 122, 131, 138, 145, 150, 150, 160, 202, 224], "ζ = 9/8*": [36, 47, 56, 113, 123, 128, 135, 150, 151, 160, 212, 281], "ζ = 3/2": [56, 72, 102, 129, 130, 130, 144, 150, 158, 171, 173, 243]}, "(ζ, ζ, 0)": {"ζ = 0": [0, 0, 0, 117, 122, 131, 131, 144, 148, 170, 248, 254], "ζ = 1/6*": [49, 63, 89, 124, 133, 141, 145, 145, 154, 163, 203, 237], "ζ = 1/4": [62, 86, 102, 127, 141, 149, 150, 153, 159, 160, 181, 214], "ζ = 1/3*": [61, 100, 100, 133, 136, 145, 152, 154, 167, 174, 190, 190], "ζ = 1/2": [56, 72, 102, 129, 130, 130, 144, 150, 158, 171, 173, 243]}, "(0, 0, ζ)": {"ζ = 0": [0, 0, 0, 117, 117, 131, 131, 148, 148, 170, 204, 311], "ζ = 3/8*": [11, 11, 23, 116, 116, 131, 131, 149, 149, 168, 205, 312], "ζ = 3/4*": [21, 21, 43, 113, 113, 129, 129, 152, 152, 162, 207, 312], "ζ = 9/8*": [28, 28, 56, 112, 112, 127, 127, 155, 155, 156, 208, 312], "ζ = 3/2": [30, 30, 61, 112, 112, 126, 126, 154, 155, 155, 208, 312]}}, "density_of_states": {"bin_width_cm-1": 20, "percent_of_modes": [0, 1, 8, 7, 5, 5, 20, 27, 12, 4, 5, 3, 2, 0, 0, 0]}, "mean_frequency_cm-1": 137, "mean_frequency_by_element_cm-1": {"Li": 177, "Tb": 104, "Se": 134}, "debye_temperature_of_the_mean_frequency_K": 263, "widest_gap_cm-1": 0, "zero_point_energy_meV_per_atom": 25.5, "vibrational_free_energy_meV_per_atom": {"50 K": 25, "100 K": 20, "200 K": -2, "298 K": -36, "600 K": -184, "1000 K": -440}, "vibrational_entropy_J_per_K_mol_atoms": {"50 K": 4.5, "100 K": 13.9, "200 K": 28.4, "298 K": 37.7, "600 K": 54.8, "1000 K": 67.4}, "isochoric_heat_capacity_J_per_K_mol_atoms": {"50 K": 8.9, "100 K": 18.0, "200 K": 22.8, "298 K": 23.9, "600 K": 24.7, "1000 K": 24.9}, "isochoric_specific_heat_at_298_K_J_per_g_K": 0.296, "mean_on_site_force_constant_N_per_m": {"Li": 13, "Tb": 125, "Se": 90}, "rms_displacement_along_one_axis_at_298_K_Å": {"Li": 0.205, "Tb": 0.095, "Se": 0.095}, "rms_displacement_along_one_axis_at_0_K_Å": {"Li": 0.121, "Tb": 0.036, "Se": 0.043}, "rms_displacement_by_axis_at_298_K_Å": {"Li": {"c": 0.189, "perpendicular to c": 0.212}, "Tb": {"c": 0.11, "perpendicular to c": 0.086}, "Se": {"c": 0.097, "perpendicular to c": 0.094}}}, "structure": {"cell": {"a": 4.074, "c": 19.484}, "sites": [["Li", "3a", 0, 0, 0], ["Tb", "3b", 0, 0, 0.5], ["Se", "6c", 0, 0, 0.2507]], "relaxed_in": "r²SCAN", "starting_structure": "a calculated one from the Materials Project"}, "ground_state": {"method": "r²SCAN", "program": "our DFT code", "energy_above_hull_meV_per_atom": 0, "magnetic_order_without_4f_moments": "none"}, "notes_on_the_results": {"notes": ["The zone's boundary is listed only where a wave doubles the cell. The softest mode there has 57% of its kinetic energy on Tb and 43% on Se, and moves the atoms mostly perpendicular to c. Tb moves furthest.", "The spectrum has no gap wider than 6 cm⁻¹.", "The remaining notes are on the crystal's structure and ground state.", "Learned potentials relaxed some other structures of this formula and put them higher, and DFT didn't calculate them, so one may still be lower."]}, "run_times": {"this_property": ["Our DFT code, r²SCAN single point, 19 runs: from 11 s (4 atoms, 256 k-points) to 49 s (8 atoms, 128 k-points) on 4 vCPUs, summing to 9.1 min.", "Our DFT code, r²SCAN single point, 15 runs (16 atoms, 64 k-points): 16 to 29 s each on 16 vCPUs (AMD EPYC), summing to 5.4 min.", "Our DFT code, r²SCAN DFPT permittivity and Born charges with their ground state (4 atoms, 108 k-points, 864-point k-mesh for the field's response in a reduced basis, 1,176-point k-mesh for the sum of the electric susceptibility): 3.5 min on 4 vCPUs (AMD EPYC).", "phonopy, phonon spectrum and thermal properties from given force constants (4 atoms): 1 s on 4 vCPUs (Intel Xeon).", "phonopy, phonon density of states from given force constants (4 atoms): 1 s on 4 vCPUs (Intel Xeon).", "phonopy, phonon dispersion from given force constants (4 atoms): 1 s on 4 vCPUs (Intel Xeon).", "Together these used 2.3 vCPU-hours."]}}